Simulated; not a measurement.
{"formula": "Ba", "space_group": "Im-3m", "property": "the elastic constants, and the bulk, shear and Young's moduli", "method": {"name": "small strains, starting from the crystal as relaxed in optB88-vdW", "program": "VASP 6.6.1", "run_in": "optB88-vdW", "as_run": ["VASP strained the relaxed crystal, in optB88-vdW."], "in_general": "The cell is strained slightly along each independent direction, its atoms are relaxed, and the elastic constants are read from the stresses, in the ground state's own method and magnetic order. The moduli are Hill's means for a dense polycrystal at 0 K. They say how a perfect crystal gives at first, and nothing of when it yields or breaks. Our DFT code, VASP or ABINIT gives the forces and stresses, and our own scripts fit the constants to them. Outside our DFT code they also relax the atoms, and they correct VASP's stress for its cutoff."}, "notes": ["VASP strained the relaxed crystal, in optB88-vdW."], "caution": "Some of these results are doubtful; see the notes after them.", "values": {"bulk_modulus_in_GPa": 10, "shear_modulus_in_GPa": 6, "Young's_modulus_in_GPa": 15}, "structure": {"cell": {"a": 4.903}, "sites": [["Ba", "2a", 0, 0, 0]], "relaxed_in": "optB88-vdW", "starting_structure": "a measured one from the Crystallography Open Database"}, "notes_on_the_results": {"notes": ["Elastic constants in GPa (atoms relaxed under strains of about 2%): C₁₁ = 13.1, C₁₂ = 8.3, C₄₄ = 10.9.", "A polycrystal, by Hill's mean: bulk modulus 9.9 GPa, shear modulus 6.0 GPa, Young's modulus 15.0 GPa, Poisson's ratio 0.25. The crystal is so anisotropic that the mean is only a rough guide, since Reuss's and Voigt's bounds put the shear modulus between 4.5 and 7.5 GPa."]}, "run_times": {"this_calculation": ["The learned potential PET-OMat, finite-difference Hessian to precondition DFT's relaxation, 2 runs (1 atom): 1 s each on 4 vCPUs (AMD EPYC).", "VASP, optB88-vdW relaxation in a fixed cell for the elastic constants, 2 runs (1 atom, 19×19×19 k-mesh, 1 step): 81 to 95 s each on 16 vCPUs (AMD EPYC).", "Together these used 47 vCPU-minutes."]}}